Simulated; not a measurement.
{"formula": "Y2Co2In", "space_group": "Cmmm", "property": "surface energy and work function", "of": {"face": "(0 1 0)", "termination": "half a plane of In, with Y at 1.90 Å beneath it as cut"}, "method": {"name": "r²SCAN on a slab", "program": "dft", "known_error": "In our r²SCAN tests on four faces of Fe and Ni, work functions were 0.25 to 1.0 eV too low, and Fe's mean surface energy matched measurement; other magnets' are untested."}, "notes": ["The slab was started in the crystal's magnetic order, and no other was tried at the face.", "The surface stress is rough: in our test on one face of a metal, it went from 0.8 to 1.9 N/m with the mesh and the thickness.", "The moments are sizes, for each element's outermost atoms, however deep those lie. Each is within a sphere whose radius is about 0.4 of its atom's shortest bond, so a change in that bond at the face changes the value by that alone.", "The cut leaves half of one plane on each side, and a face that ends in a whole plane can have very different values.", "The cut breaks 26.5 Y–In (3.34 Å), 6.6 Co–In (2.92 Å) and 6.6 Y–Y (3.80 Å) bonds per nm², for the two new faces together.", "The slab is bare and stoichiometric. A learned potential (PET-OMat) chose its cut and starting positions, from which r²SCAN relaxed it. A reconstruction may have been missed, and no other thickness was tried.", "The remaining notes are on the crystal's structure and ground state.", "r²SCAN puts the magnetic metals Cr, Fe and Co too low in energy beside many of their compounds, so one that has been made can seem unstable, most of all where that element is among its competing phases.", "r²SCAN can give a metal moments that are too large, or that the real one lacks, and can choose the wrong order."], "values": {"surface_energy_J_per_m2": 1.15, "work_function_eV": 3.88, "tensile_surface_stress_averaged_over_directions_N_per_m": 0.6, "outer_atoms_move_out_from_slab_middle_A": {"In": -0.17}, "moment_within_spheres_of_topmost_atoms_μB": {"Co": 1.5}, "their_moment_within_spheres_in_the_crystal_μB": {"Co": 1.55}}, "structure": {"cell": {"a": 3.805, "b": 13.941, "c": 3.968}, "sites": [["Y", "4i", 0, 0.1363, 0], ["Co", "4j", 0, 0.2909, 0.5], ["In", "2c", 0.5, 0, 0.5]], "relaxed_in": "r²SCAN", "starting_structure": "a calculated one, made by putting other elements into a structure from the Materials Project or the Crystallography Open Database and relaxing it with the learned potential PET-OMat", "slab": {"atoms": 40, "thickness_A": 13.9, "surface_cell": {"a": 3.8, "b": 15.87, "gamma": 90.0}}}, "ground_state": {"method": "r²SCAN", "program": "dft", "energy_above_hull_meV_per_atom": 13, "magnetic_order": "antiferromagnetic"}, "notes_on_the_results": {"notes": ["Another cut of this face gives 1.14 J/m², as the mean of its two sides."]}, "run_times": {"this_property": ["The learned potential PET-OMat, first guess at the structure, which DFT may not use (10 atoms): 9 s on 4 vCPUs (Intel Xeon).", "The learned potential PET-OMat, screening and relaxations of candidate slabs, 3 runs (at most 96 atoms): from 37 s (1 face) to 3.5 min (13 faces) on 16 vCPUs, summing to 5.0 min.", "r²SCAN relaxation in a fixed cell, 5 runs (spin-polarised, cell with vacuum): from 58 s (20 atoms, 50 k-points, 5 steps) to 7.9 min (40 atoms, 30 k-points, 6 steps) on 16 vCPUs, summing to 16 min.", "r²SCAN single point, 10 runs (spin-polarised): from 39 s (20 atoms, 105 k-points, cell with vacuum) to 5.2 min (40 atoms, 60 k-points, cell with vacuum) on 16 vCPUs, summing to 24 min.", "Together these used 12 vCPU-hours.", "These runs were for 5 cuts of its faces together."]}}